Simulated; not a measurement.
{"formula": "Ba8AgGa2", "space_group": "C2/m", "property": "Bader charges", "method": {"name": "r²SCAN, with Bader's analysis of the density", "program": "our DFT code", "known_error": "In our tests on over 100 crystals, our DFT code's and VASP's mean charges of an element differed by 0.01 e in the median, and by about 0.3 e at most, in perchlorates, where our DFT code's match a calculation with all the electrons."}, "notes": ["Sites are numbered by element in the order of the structure's list, and are given only where an element's atoms differ by 0.05 e or more.", "A Bader charge is not an oxidation state: in a salt it's usually smaller, and in an alloy it also counts how the atoms share the space.", "Our own script averages the atoms' charges, and gives any maximum of the density on a bond between two like atoms of a non-metal or metalloid to those atoms.", "The remaining notes are on the crystal's structure and ground state.", "r²SCAN can give a metal moments that are too large, or that the real one lacks, and can choose the wrong order."], "caution": "Some of these results are doubtful; see the notes after them.", "values": {"mean_charges_e": null}, "structure": {"cell": {"a": 21.624, "b": 5.703, "c": 8.143, "beta": 102.56}, "sites": [["Ba", "4i", 0.0944, 0, 0.438], ["Ba", "4i", 0.1683, 0, 0.9676], ["Ba", "4i", 0.2875, 0, 0.6743], ["Ba", "4i", 0.4555, 0, 0.1985], ["Ag", "2a", 0, 0, 0], ["Ga", "4i", 0.3075, 0, 0.277]], "relaxed_in": "r²SCAN", "starting_structure": "a calculated one from the Alexandria database"}, "ground_state": {"method": "r²SCAN", "program": "our DFT code", "energy_above_hull_meV_per_atom": 10, "magnetic_order": "ferrimagnetic", "kind_of_order_is_decided_in_this_method": false}, "notes_on_the_results": {"notes": ["A run for this analysis departs from the ground state's: a moment differs by 0.51 μB. So one of the two isn't converged, or they are in different states. For that reason its figures, which follow, don't count as the crystal's values.", "Bader charges, in e, as each element's mean: Ba +0.76, Ag −1.85 and Ga −2.13.", "Where an element's atoms differ, their charges by site are: Ba1 +0.71, Ba2 +0.89, Ba3 +0.77 and Ba4 +0.69.", "The atoms' regions have mean volumes, in Å³, of: Ba 40.8, Ag 57.0 and Ga 53.5.", "The remaining notes are on the crystal's structure and ground state.", "The magnetic order is undecided, since a rougher run with opposed spins, which are slight within the atomic spheres, ended near or below parallel spins and wasn't followed up.", "A distortion to a lower symmetry shifts atoms by up to 0.02 Å, which is averaged out in the structure that is given."]}, "run_times": {"this_property": ["Our DFT code, r²SCAN single point with Bader charges (22 atoms, 100 k-points, spin-polarised): 19 min on 32 vCPUs (AMD EPYC)."]}}